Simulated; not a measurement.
{"formula": "Ba3BeON2", "space_group": "P4/mmm", "property": "band gap", "method": {"name": "HSE06, without phonons or spin–orbit coupling, but for the values that name the coupling", "program": "dft", "known_error": "In our tests on 150 semiconductors to which it gave 1 to 4 eV, HSE06 missed the measured gap by 0.3 eV on average, and was up to about 1 eV too narrow in ionic ones."}, "notes": ["In our tests on 16 gaps under 4 eV, HSE06 with the coupling was 0.2 eV narrower than measured on average, and it can be 1 eV narrower in an ionic crystal."], "structure": {"cell": {"a": 4.054, "c": 8.808}, "sites": [["Ba", "1a", 0, 0, 0], ["Ba", "2h", 0.5, 0.5, 0.2956], ["Be", "1b", 0, 0, 0.5], ["O", "1c", 0.5, 0.5, 0], ["N", "2g", 0, 0, 0.3244]], "relaxed_in": "r²SCAN", "starting_structure": "a calculated one, made by putting other elements into a structure from the Materials Project or the Crystallography Open Database and relaxing it with the learned potential PET-OMat"}, "values": {"band_gap_eV": 1.47, "gap_type": "indirect", "valence_top_at": "A", "conduction_bottom_at": "Γ", "least_direct_gap_eV": 1.51, "least_direct_gap_at": "A", "band_gap_with_spin_orbit_eV": 1.39}, "ground_state": {"method": "r²SCAN", "program": "dft", "energy_above_hull_meV_per_atom": 32, "band_gap_eV": 0.78, "magnetic_order": "none"}, "notes_on_the_results": {"notes": ["The gap with spin–orbit coupling is HSE06's, less the 0.08 eV that the coupling takes from the gap in r²SCAN on this structure."]}, "run_times": {"this_property": ["HSE06 single point with band energies (7 atoms, 147 k-points, bands at 5 k-points): 11 s on 16 vCPUs (Intel Xeon).", "r²SCAN+SOC single point with band energies (7 atoms, 100 k-points, with a search for the band edges over many further k-points): 7 s on 16 vCPUs (Intel Xeon).", "Together these used 4.8 vCPU-minutes.", "Of these, the runs added for a study of the band edges with spin–orbit coupling (methods run: r²SCAN+SOC) used 1.9 vCPU-minutes.", "A calculation may also rest on runs that weren't added for it."]}}